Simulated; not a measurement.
{"formula": "Bi(SeO3)Cl", "space_group": "P2_12_12_1", "property": "piezoelectric response", "method": {"name": "r²SCAN, from the Berry phases and stresses of strained cells, the Born charges and the vibrations at Γ, at 0 K", "program": "dft", "known_error": "In our tests of r²SCAN on three crystals like wurtzite, d₃₃ was 2 to 20% from the measured one, and a soft crystal's coefficients, or those whose electrons' and atoms' parts largely cancel, can be much further off."}, "notes": ["The coefficients are the independent ones of one domain, in Voigt's notation, with x along a and y in the plane of a and b. e is for a held strain, and d for a free crystal. Both change sign in the inverted crystal.", "The values leave out spin–orbit coupling.", "The remaining notes are on the crystal's structure and ground state.", "With spin–orbit coupling a gap in r²SCAN is usually too narrow, so it needn't be nearer the real one than the gap without."], "structure": {"cell": {"a": 6.537, "b": 7.998, "c": 8.651}, "sites": [["Bi", "4a", 0.0347, 0.1947, 0.3274], ["Se", "4a", 0.1546, 0.0935, 0.9494], ["Cl", "4a", 0.2477, 0.5175, 0.8553], ["O", "4a", 0.1174, 0.8887, 0.3531], ["O", "4a", 0.1693, 0.8789, 0.9653], ["O", "4a", 0.2346, 0.1549, 0.1286]], "relaxed_in": "r²SCAN", "starting_structure": "a calculated one from the Materials Project"}, "values": {"largest_longitudinal_e_C_per_m2": 0.31, "largest_longitudinal_d_pC_per_N": 6.5, "largest_shear_d_pC_per_N": 14.0, "size_of_hydrostatic_d_pC_per_N": 0.0, "largest_longitudinal_g_mV_m_per_N": 38.1, "largest_thickness_coupling_k2_percent": 1.0, "largest_shear_thickness_coupling_k2_percent": 2.8, "largest_clamped_film_e31f_C_per_m2": 0.29, "largest_harvesting_figure_GPa": 0.77, "e_C_per_m2": {"e14": 0.27, "e25": 0.24, "e36": 0.29}, "d_pC_per_N": {"d14": 9.9, "d25": 9.7, "d36": 14.0}, "elastic_constants_GPa": {"C11": 22.7, "C12": 11.8, "C13": 20.0, "C22": 67.8, "C23": 17.2, "C33": 49.6, "C44": 27.2, "C55": 24.6, "C66": 21.1}}, "ground_state": {"method": "r²SCAN", "program": "dft", "energy_above_hull_meV_per_atom": 0, "magnetic_order": "none"}, "notes_on_the_results": {"notes": ["The longitudinal e is largest in size along (x, y, z) = (0.58, 0.58, 0.58), at +0.31 C/m². Of that, +0.03 comes from the electrons with the atoms held, and +0.28 from the atoms' shifts, to which the vibration at 66 cm⁻¹ (81% Bi, by kinetic energy) gives +0.16.", "A plate's most nearly longitudinal thickness vibration has a coupling k² of up to 1.0%, with the plate's normal along (x, y, z) = (0.74, 0.45, 0.51). Along it, the static permittivity with the cell held is 16.8, and the stiffness against stretching is 51 GPa. A shear thickness vibration's k² is up to 2.8%, with the normal along (x, y, z) = (0.76, 0.00, 0.65). Its motion is along (x, y, z) = (0.00, 1.00, 0.00), with an e of 0.28 C/m² in size and a stiffness at zero field of 23.6 GPa. The static permittivity along that normal is 12.7.", "In a film that its substrate holds in the plane, the transverse coefficient e₃₁,f, which is the charge on its faces for a stretch in the plane, is up to 0.29 C/m² in size, with the film's normal along c. With that normal, e₃₁,f is −0.29 C/m² for a stretch along (x, y, z) = (0.71, −0.71, 0.00), against +0.29 for one across that. Of the −0.29, −0.03 comes from the electrons with the atoms held, and −0.26 from the atoms' shifts, to which the vibration at 106 cm⁻¹ (37% Cl, 28% Se and 26% Bi, by kinetic energy) gives −0.24. The harvesting figure e₃₁,f²/ε is up to 0.77 GPa, with the normal along a, where e₃₁,f is 0.27 C/m² in size and the film's relative permittivity is 10.5.", "In size, the largest longitudinal d is 6.5 pC/N, along (x, y, z) = (0.58, 0.58, 0.58). The largest voltage coefficient g of a plate with electrodes on its faces, which is d over the free crystal's permittivity, both along its normal, is 38.1 mV m/N, along (x, y, z) = (0.67, 0.45, 0.59). The largest shear coefficient of any cut is 14.0 pC/N in size, with the field along c, and the shear in the plane normal to the field. The crystal isn't polar, so an equal pressure on all sides gives no polarisation.", "The remaining notes are on the crystal's structure and ground state.", "Without spin–orbit coupling, a wide gap in r²SCAN of an oxide of Bi is typically within about 10% of the measured edge of absorption."]}, "run_times": {"this_property": ["r²SCAN DFPT Γ-point phonons, permittivity and Born charges with their ground state (24 atoms, 24 k-points, further k-points of its own for the field's response): 71 s on 16 vCPUs (AMD EPYC).", "r²SCAN single point with Berry-phase polarisation, 7 runs (24 atoms, 48 k-points): 48 to 61 s each on 4 vCPUs (Intel Xeon), summing to 6.3 min.", "Together these used 44 vCPU-minutes."]}}